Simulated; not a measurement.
{"formula": "LiAgFeBr5", "space_group": "C2/c", "property": "effective masses", "method": {"name": "r²SCAN+U+rVV10 without spin–orbit coupling or phonons, as the bare bands' conductivity masses, averaged over each edge's carriers at 300 K", "program": "The DFT code and BoltzTraP2 26.3.1"}, "notes": ["The layers lie in the bc plane.", "A carrier's mass is the harmonic mean over directions.", "The distance to the next band is the least at one k-point, among the states within 0.1 eV of the edge.", "The moments are held in their order, which a real crystal may have lost at 300 K. Another order, even of nearly the same energy, can halve or double a heavy mass.", "Values are capped at 50 mₑ. A heavier mass is only rough, and the interpolation's noise can make it far too light.", "These masses can depend strongly on the U, and with the same U two codes differed by a quarter in one of our tests. Real carriers in such a crystal may hop as small polarons, which are left out.", "The remaining notes are on the crystal's structure and ground state.", "In our tests on five chlorides and bromides, the gap in r²SCAN with a U was up to 1.5 eV too narrow.", "r²SCAN+U+rVV10 can choose the wrong magnetic order, or give one to a crystal that really has none."], "caution": "Some of these results are doubtful; see the notes after them.", "structure": {"cell": {"a": 9.827, "b": 10.573, "c": 9.385, "beta": 113.32}, "sites": [["Li", "4a", 0, 0, 0], ["Ag", "4e", 0, 0.3467, 0.25], ["Fe", "4e", 0, 0.6624, 0.25], ["Br", "4e", 0, 0.1027, 0.25], ["Br", "8f", 0.138, 0.2126, 0.6508], ["Br", "8f", 0.1665, 0.4663, 0.9506]], "relaxed_in": "r²SCAN+U+rVV10 (U = 2.5 eV on Fe)", "starting_structure": "a calculated one from the Alexandria database"}, "values": {"electron_mass_mₑ": 24, "electron_masses_by_direction_mₑ": {"at 19° from the normal to the bc plane": 14, "at 19° from c": 25, "along b": "over 50"}, "electron_mass_within_layers_mₑ": 38, "electron_density_of_states_mass_mₑ": 20, "effective_density_of_conduction_states_at_300_K_per_cm3": 2.3e+21, "distance_to_the_next_conduction_band_of_its_spin_eV": 0.0, "hole_mass_mₑ": 4.0, "hole_masses_by_direction_mₑ": {"at 5° from [101]": 1.9, "along b": 8.1, "at 2° from [10−1]": 9.8}, "hole_mass_within_layers_mₑ": 5.3, "hole_density_of_states_mass_mₑ": 5.6, "effective_density_of_valence_states_at_300_K_per_cm3": 3.3e+20, "distance_to_the_next_valence_band_of_its_spin_eV": 0.0}, "ground_state": {"method": "r²SCAN+U+rVV10", "program": "dft", "energy_above_hull_meV_per_atom": 76, "magnetic_order": "antiferromagnetic"}, "notes_on_the_results": {"notes": ["Electrons: 13.5 mₑ at 19° from the normal to the bc plane, 25.1 at 19° from c and 110 along b, with a harmonic mean of 24.3. Within the layers the mass runs from 23.0 mₑ along c to 110 along b, with a harmonic mean of 37.8, or 31.5 with the heavier counted as 50. Their density-of-states mass, with all bands and valleys, is 20.1 mₑ. At the edge's own wavevector, the next band of its spin lies 0.03 eV higher. Among the states within 0.1 eV of the edge, that vertical distance falls to zero.", "The magnetic cell is twice as large as the crystal's primitive cell. That folds the bands, so the next band can be the same one, brought from another wavevector.", "A check of the slopes at some points suggests that the interpolation makes the electrons about 12% too heavy."], "on_the_method": {"known_error": "We have no test on magnets or on bands as narrow as its electrons' and holes', whose masses depend strongly on the functional and the U, and whose real carriers often hop as small polarons."}}, "run_times": {"this_property": ["r²SCAN+U+rVV10 single point with band energies, 10 runs (32 atoms, 48 k-points, spin-polarised): from 24 s (bands at 2 k-points) to 8.6 min (bands at 160 k-points) on 16 vCPUs (Intel Xeon), summing to 36 min.", "BoltzTraP2, band interpolation and Boltzmann transport (32 atoms, 40 bands, 417 irreducible k-points): 22 s on 4 vCPUs (AMD EPYC).", "Together these used 9.6 vCPU-hours."]}}